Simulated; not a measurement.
{"formula": "K2PdBrCl3", "space_group": "Amm2", "property": "effective masses", "method": {"name": "r²SCAN+rVV10 without spin–orbit coupling or phonons, as the bare bands' conductivity masses, averaged over each edge's carriers at 300 K", "program": "The DFT code and BoltzTraP2 26.3.1"}, "notes": ["A carrier's mass is the harmonic mean over directions.", "The distance to the next band is the least at one k-point, among the states within 0.1 eV of the edge.", "Values are capped at 50 mₑ. A heavier mass is only rough, and the interpolation's noise can make it far too light.", "Coordinates of k are in the reciprocal axes of the conventional cell.", "The remaining notes are on the crystal's structure and ground state.", "In our tests on compounds of Rh, Ir, Pd, Pt or Au with oxygen or a halogen, the gap in r²SCAN+rVV10 was typically 30 to 50% narrower than HSE06's, which may itself be too wide."], "caution": "Some of these results are doubtful; see the notes after them.", "structure": {"cell": {"a": 4.062, "b": 10.299, "c": 9.721}, "sites": [["K", "4d", 0, 0.2394, 0], ["Pd", "2b", 0.5, 0, 0.2517], ["Br", "2b", 0.5, 0, 0.5024], ["Cl", "2b", 0.5, 0, 0.0113], ["Cl", "4e", 0.5, 0.2249, 0.2514]], "relaxed_in": "r²SCAN+rVV10", "starting_structure": "a calculated one from the Materials Project"}, "values": {"electron_mass_mₑ": 0.95, "electron_masses_by_direction_mₑ": {"along c": 0.61, "along b": 0.73, "along a": 7.3}, "electron_density_of_states_mass_mₑ": 1.4, "effective_density_of_conduction_states_at_300_K_per_cm3": 4.1e+19, "conduction_bottom_at": "zone-boundary point k = (0, 1, 0)", "distance_to_the_next_conduction_band_eV": 4.35, "hole_mass_mₑ": 4.3, "hole_masses_by_direction_mₑ": {"along a": 1.5, "along b": "over 50", "along c": "over 50"}, "hole_density_of_states_mass_mₑ": 8.5, "effective_density_of_valence_states_at_300_K_per_cm3": 6.2e+20, "valence_top_at": "zone-boundary point k = (0, 1, 0)", "distance_to_the_next_valence_band_eV": 0.15}, "ground_state": {"method": "r²SCAN+rVV10", "program": "dft", "energy_above_hull_meV_per_atom": 1, "magnetic_order": "none"}, "notes_on_the_results": {"notes": ["Holes, whose edge lies at the zone-boundary point k = (0, 1, 0): 1.48 mₑ along a, 74 along b and 94 along c, with a harmonic mean of 4.28. Their density-of-states mass, with all bands and valleys, is 8.45 mₑ. At the edge's own wavevector, the next band lies 0.20 eV lower. Among the states within 0.1 eV of the edge, that vertical distance falls to about 0.15 eV.", "The gap of these bands, 1.51 eV, is well under HSE06's with spin–orbit coupling, 2.69, so their edges may be other states than the real ones, or have other shapes."], "on_the_method": {"known_error": "We have no test on bands as narrow as its holes', whose masses depend strongly on the functional, and whose real carriers often hop as small polarons."}}, "run_times": {"this_property": ["r²SCAN+rVV10 single point with band energies (7 atoms, 48 k-points, bands at 52 k-points): 10 s on 4 vCPUs (AMD EPYC).", "r²SCAN+rVV10 single point with band energies, 4 runs (7 atoms, 48 k-points): from 9 s (bands at 251 k-points) to 13 s (bands at 320 k-points) on 16 vCPUs (AMD EPYC), summing to 42 s.", "BoltzTraP2, band interpolation and Boltzmann transport (7 atoms, 5 bands, 548 irreducible k-points): 5 s on 4 vCPUs (Intel Xeon).", "Together these used 12 vCPU-minutes."]}}